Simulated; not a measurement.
{"formula": "GaCrMoO6", "space_group": "P4_2nm", "property": "orbital make-up of the electronic states", "method": {"name": "r²SCAN+U (U = 1 eV on Cr and 2.7 eV on Mo), with Löwdin's projections of the states", "program": "our DFT code", "known_error": "In our tests on eleven compounds of Cr to Ni, VASP's U, which acts on other orbitals than our DFT code's, gave the d states 1 to 9 points more of the valence edge, in one made the lowest empty state another band's, and moved the d states' centre up by up to 0.4 eV and the anion's p down by up to 0.6 in the five where those were compared, while another choice of orbitals often changes a share by 10 to 60% of itself."}, "notes": ["Our DFT code projects the states on free atoms' orbitals, made orthogonal by Löwdin's method, and our own script averages over energy, so counts and shares are approximate.", "A shell's centre is the mean energy of the middle 80% of its filled states, over all its element's atoms, and its marks are the means around their 10% and 90% points. Its count includes its share of the bonds, so a formally empty shell has one too.", "What a shell has below the lowest energy that is counted, as in the 2s bands of N, O and F, is left out, so its count can be short.", "Energies are from the valence-band top, and states are counted down to −12 eV, or −17 for Ga 4s. A shell may have gaps between its marks, so its centre is a mean and needn't be a level. Weight in a distant band can pull a mark far out, and the centre too.", "The U lowers the filled states of the shell that it acts on and raises the empty ones, so these figures depend on its size.", "The shares of the highest filled and the lowest empty state are means over any states that are degenerate with them. Those within 0.3 eV can differ, since a flatter band nearby can outweigh that state.", "The rest of the states lies in shells that aren't named, such as most elements' outer s, or in no orbital, as between the atoms. Most metals' empty p shells aren't projected on, so their neighbours' counts and shares take in part of that weight.", "The remaining notes are on the crystal's structure and ground state.", "In our tests on oxides, the gap in r²SCAN with a U missed measured ones by 0.5 eV on average, and was about as often too wide as too narrow.", "r²SCAN+U can choose the wrong magnetic order, or give one to a crystal that really has none."], "structure": {"cell": {"a": 4.579, "c": 8.869}, "sites": [["Ga", "2a", 0, 0, 0], ["Cr", "2a", 0, 0, 0.3293], ["Mo", "2a", 0, 0, 0.6635], ["O", "4c", 0.1948, 0.1948, 0.8256], ["O", "4c", 0.1956, 0.1956, 0.5043], ["O", "4c", 0.2001, 0.2001, 0.1641]], "relaxed_in": "r²SCAN+U (U = 1 eV on Cr and 2.7 eV on Mo)", "starting_structure": "a calculated one from the Alexandria database"}, "values": {"filled_shells": {"Ga 4s": {"electrons_per_atom": 0.5, "centre_eV": -6.72, "lower_mark_eV": -7.7, "upper_mark_eV": -3.1}, "Ga 4p": {"electrons_per_atom": 0.7, "centre_eV": -4.9, "lower_mark_eV": -6.5, "upper_mark_eV": -2.3}, "Cr 3d": {"electrons_per_atom": 4.0, "centre_eV": -2.16, "lower_mark_eV": -5.4, "upper_mark_eV": -0.2}, "Mo 4d": {"electrons_per_atom": 3.2, "centre_eV": -5.07, "lower_mark_eV": -6.9, "upper_mark_eV": -2.5}, "O 2p": {"electrons_per_atom": 4.9, "centre_eV": -3.38, "lower_mark_eV": -6.2, "upper_mark_eV": -1.2}}, "shares_within_0.3_eV_of_the_valence_band_top_percent": {"Cr 3d": 51, "O 2p": 42, "Mo 4d": 4, "the rest": 2}, "shares_within_0.3_eV_of_the_conduction_band_bottom_percent": {"Mo 4d": 64, "O 2p": 19, "Cr 3d": 8, "Ga 4s": 6, "Ga 4p": 1, "the rest": 3}, "shares_of_the_highest_filled_state_percent": {"O 2p": 48, "Cr 3d": 47, "Mo 4d": 3, "the rest": 2}, "shares_of_the_lowest_empty_state_percent": {"Mo 4d": 63, "O 2p": 17, "Cr 3d": 13, "Ga 4s": 6, "the rest": 2}}, "ground_state": {"method": "r²SCAN+U", "program": "our DFT code", "energy_above_hull_meV_per_atom": 45, "magnetic_order": "antiferromagnetic"}, "run_times": {"this_property": ["Our DFT code, r²SCAN+U single point with density of states (36 atoms, 4×4×4 k-mesh, 9×9×9 k-mesh for the density of states, spin-polarised): 1.7 min on 16 vCPUs (AMD EPYC)."]}}